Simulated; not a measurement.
{"formula": "ZrRuZn11", "space_group": "C2/m", "property": "Mössbauer parameters", "of": {"nucleus": "99Ru"}, "method": {"name": "r²SCAN", "program": "dft", "known_error": "In our tests its isomer shifts missed 11 measured ones by 0.06 mm/s on average, of a range of 1.9."}, "notes": ["The parameters are for atoms at rest. Velocities are for the γ ray of 89.4 keV. The coupling is eQVzz, for the excited level's tabulated quadrupole moment Q of +231 mb (Stone, IAEA, INDC(NDS)-0833, 2021).", "The isomer shift is against Ru metal, from the density at the nucleus by a straight line that is fitted to the measured shifts of 11 sites. Four of those are complex ions, which we calculated in salts of our own choice. We haven't compared this nucleus's calculated couplings with measured ones."], "caution": "Some of these results are doubtful; see the notes after them.", "structure": {"cell": {"a": 5.083, "b": 12.431, "c": 6.503, "beta": 111.53}, "sites": [["Zr", "2a", 0, 0, 0], ["Ru", "2c", 0, 0, 0.5], ["Zn", "2d", 0, 0.5, 0.5], ["Zn", "4e", 0.25, 0.25, 0], ["Zn", "8j", 0.1059, 0.3935, 0.2121], ["Zn", "8j", 0.1569, 0.173, 0.3528]], "relaxed_in": "r²SCAN", "starting_structure": "a calculated one from the Alexandria database"}, "values": {"sites": {"Ru": {"isomer_shift_mm_per_s": -0.43, "quadrupole_coupling_mm_per_s": 0.22, "Vzz_1e21_V_per_m2": 2.79, "asymmetry": 0.18, "Vzz_axis": "at 39° to its shortest bond (to Zn)"}}}, "ground_state": {"method": "r²SCAN", "program": "dft", "energy_above_hull_meV_per_atom": 75, "magnetic_order": "none"}, "notes_on_the_results": {"notes": ["At Ru, a coarser mesh of k-points changes the quadrupole coupling by 0.01 mm/s.", "By Löwdin's projections, Ru's d orbitals hold 8.04 electrons, and dxy + dx²−y² − (dxz + dyz)/2 − dz² is +0.13, with z along the axis of Vzz. These counts move charge from anions to cations, so they compare only between sites with like neighbours, and to about 0.03 electron. A positive imbalance makes Vzz more positive, but uneven p orbitals, which aren't counted, often outweigh it."]}, "run_times": {"this_property": ["r²SCAN single point with electric field gradients, 2 runs (13 atoms): 22 s (450 k-points) and 45 s (1,120 k-points) on 16 vCPUs (Intel Xeon).", "r²SCAN single point (13 atoms, 450 k-points): 38 s on 16 vCPUs (Intel Xeon).", "Together these used 28 vCPU-minutes."]}}